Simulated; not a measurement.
{"formula": "Fe2IrSi", "space_group": "P4mm", "property": "electric field gradients and quadrupole couplings", "method": {"name": "r²SCAN", "program": "dft", "known_error": "These runs use the DFT code's usual PAW data, as the ground state did."}, "notes": ["The gradients are for atoms at rest. Vzz is the tensor's principal value of largest size. A coupling is the size of eQVzz/h, for the isotope's tabulated quadrupole moment Q (Stone, IAEA, INDC(NDS)-0833, 2021). A site's number counts its element's sites in the structure's order.", "Spin–orbit coupling is left out, which can move the gradients at and beside Ir. In our tests it moved some heavy elements' by next to nothing, and Bi's in Bi₂Se₃ by over half.", "The gradients are those of the magnetic state, whose order, uneven filling of the orbitals or slight distortion can give a site a gradient or an asymmetry that the structure's symmetry forbids. Where it makes a site's atoms differ, the largest is given. An NQR line leaves out the hyperfine field of that order, which would split it.", "The remaining notes are on the crystal's structure and ground state.", "r²SCAN puts the magnetic metals Cr, Fe and Co too low in energy beside many of their compounds, so one that has been made can seem unstable, most of all where that element is among its competing phases.", "r²SCAN can give a metal moments that are too large, or that the real one lacks, and can choose the wrong order."], "caution": "Some of these results are doubtful; see the notes after them.", "structure": {"cell": {"a": 2.894, "c": 5.769}, "sites": [["Fe", "1a", 0, 0, 0], ["Fe", "1b", 0.5, 0.5, 0.2266], ["Ir", "1a", 0, 0, 0.5207], ["Si", "1b", 0.5, 0.5, 0.7726]], "relaxed_in": "r²SCAN", "starting_structure": "a calculated one from the Alexandria database"}, "values": {"sites": {"Fe1": {"Vzz_1e21_V_per_m2": -1.77, "asymmetry": 0.0}, "Fe2": {"Vzz_1e21_V_per_m2": 3.3, "asymmetry": 0.0}, "Ir": {"Vzz_1e21_V_per_m2": -7.79, "asymmetry": 0.0, "Vzz_axis": "along c (towards a neighbouring Fe)", "isotope": "191Ir", "quadrupole_coupling_size_MHz": 154, "highest_NQR_line_MHz": 76.9}, "Si": {"Vzz_1e21_V_per_m2": -1.61, "asymmetry": 0.0}}}, "ground_state": {"method": "r²SCAN", "program": "dft", "energy_above_hull_meV_per_atom": 78, "magnetic_order": "ferromagnetic"}, "notes_on_the_results": {"notes": ["By Löwdin's projections in the DFT code, Ir's d orbitals hold 8.15 electrons, and dxy + dx²−y² − (dxz + dyz)/2 − dz² is −0.06, with z along the axis of Vzz. These counts move charge from anions to cations, so they compare only between sites with like neighbours, and to about 0.03 electron. A positive imbalance makes Vzz more positive, but uneven p orbitals, which aren't counted, often outweigh it.", "The gradient at Ir is less sure than the known error says.", "At Fe1, Fe2 and Si, a coarser mesh of k-points may change the gradient by up to a quarter, or by 0.04 × 10²¹ V/m² where it is small.", "The remaining notes are on the crystal's structure and ground state.", "The crystal lies 78 meV per atom above another structure of this formula, one from our own calculations in space group P4/nmm."]}, "run_times": {"this_property": ["r²SCAN single point with electric field gradients (4 atoms, 20,384 k-points, spin-polarised): 35 s on 16 vCPUs (AMD EPYC).", "r²SCAN single point with electric field gradients on a coarser k-mesh as a check (4 atoms, 7,840 k-points, spin-polarised): 2.5 min on 4 vCPUs (Intel Xeon).", "r²SCAN single point (4 atoms, 4,096 k-points, spin-polarised): 2.8 min on 4 vCPUs (Intel Xeon).", "Together these used 30 vCPU-minutes."]}}